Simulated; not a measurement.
{"formula": "MgTi2CrIr2Al2", "space_group": "P-4m2", "property": "magnetocrystalline anisotropy and orbital moments", "method": {"name": "r²SCAN with spin–orbit coupling, in the projected form, by second variation, summed by tetrahedra", "program": "dft", "known_error": "On 20 ferromagnetic metals in our tests, given their measured structures and orders, it had the measured easy direction for 16 and the anisotropy constant within a factor of two for 10, but another order can reverse its sign. r²SCAN has no unique form for spins that can tilt. On 60 random magnets with small cells, in the DFT code but with smearing, older PAW data and coarser k-meshes, the spin–orbit part in its multicollinear form, which we trust less, differed from the projected form's by a median of 21%, and had the other sign for 6. In the projected form, second variation came within 10% of self-consistent runs for 56 of the 58 of those that had both."}, "notes": ["In the calculated order, spins are opposed in half of the Cr–Cr pairs at 4.33 Å and in all at 6.13 Å. The real crystal's pattern can be another.", "With so heavy an element, second variation can be a third off a self-consistent result.", "The anisotropy is for 0 K, and includes the dipolar energy. We haven't tested the orbital moments against measurements.", "An element's sites are numbered as they come in the structure.", "The remaining notes are on the crystal's structure and ground state.", "r²SCAN puts the magnetic metals Cr, Fe and Co too low in energy beside many of their compounds, so one that has been made can seem unstable, most of all where that element is among its competing phases.", "r²SCAN can give a metal moments that are too large, or that the real one lacks, and can choose the wrong order."], "caution": "The crystal's structure or ground state is in some doubt; see the notes after the results.", "values": {"anisotropy_constant_MJ_per_m3": 0.58, "anisotropy_energy_meV_per_magnetic_atom": 0.42, "easy_axis": "b", "hard_axis": "a", "direction_is_clear_of_the_k_point_error": true, "spin_magnetisation_T": 0.1, "orbital_moments_μB": {"spins along b": {"Cr": 0.037, "Ir1": 0.005, "Ir2": 0.008, "Al": 0.003}, "spins along c": {"Cr": 0.035, "Ir1": 0.005, "Ir2": 0.013, "Al": 0.001}}}, "structure": {"cell": {"a": 4.334, "c": 6.189}, "sites": [["Mg", "1a", 0, 0, 0], ["Ti", "2g", 0, 0.5, 0.2591], ["Cr", "1c", 0.5, 0.5, 0.5], ["Ir", "1b", 0.5, 0.5, 0], ["Ir", "1d", 0, 0, 0.5], ["Al", "2g", 0, 0.5, 0.7443]], "relaxed_in": "r²SCAN", "starting_structure": "a calculated one from the Open Quantum Materials Database"}, "ground_state": {"method": "r²SCAN", "program": "dft", "energy_above_hull_meV_per_atom": 33, "magnetic_order": "ferrimagnetic", "kind_of_order_is_decided_in_this_method": false}, "notes_on_the_results": {"notes": ["Spin–orbit coupling is added to the collinear state by second variation. In r²SCAN the spin moments within atomic spheres are Ti 0.09, 0.03 and −0.07; Cr 2.98 and −1.08 μB.", "The easiest direction is b. Spins along c cost 0.42 meV per magnetic atom more, and along a, the hardest, 0.46. The barrier between the first two is K = 0.58 MJ/m³, to within about 0.08 from the k-points and how they are summed. The order has less symmetry than the crystal, and these directions are for one of its domains.", "In meV per magnetic atom, the energy along c less that along b is made of +0.310 from spin–orbit coupling in second variation with smearing, +0.114 from removing the smearing and −0.005 from the dipolar fields between the atoms (without a sample's shape). Half the change in each element's spin–orbit energy is Mg −0.001, Ti −0.010, Cr +0.022, Ir +0.296, Al −0.002. That splits what two elements cause together equally between them, and would add up to the first part if second order were exact.", "Orbital moments are means over a site's atoms, projected on orthogonalised (Löwdin) atomic orbitals, in second variation, and positive where parallel to the atom's spin.", "The anisotropy field 2|K|/M would be 14.5 T and the hardness 8.51, but no field, magnetic hardness or energy product is given as a value where μ₀M is under 0.2 T.", "The dipolar part is summed over the spin density of the run without spin–orbit coupling. It leaves out each atom's field on itself, taking an atom to be all the points that lie nearest to it.", "In its projected form, r²SCAN sees the spin density only along the direction that is being tested, so a tilt of the spins away from that direction has no exchange field.", "The finest k-mesh has 6,075 points. The directions' energies are summed on it by tetrahedra, which have no smearing but converge more slowly with the k-mesh. The density, the spin and orbital moments and the elements' shares have a Gaussian smearing of 0.1 eV. The PAW data and the cutoff, of 627 eV, are the defaults of the DFT code.", "The remaining notes are on the crystal's structure and ground state.", "The magnetic order is undecided, since the runs disagree on how the lowest states rank.", "In its magnetic order, a distortion shifts atoms by up to 0.07 Å, which is averaged out in the structure that is given."]}, "run_times": {"this_property": ["r²SCAN single point (16 atoms, 225 k-points, spin-polarised): 7.9 min on 8 vCPUs (Intel Xeon).", "NumPy and SciPy, dipolar sum over the spin density: 37 s on 8 vCPUs (Intel Xeon).", "r²SCAN single point with force-theorem magnetic anisotropy, continued from the converged state, 2 runs (16 atoms, 225 k-points, spin-polarised): 33 min (1,800-point k-mesh for the non-self-consistent bands) and 57 min (6,075-point k-mesh for the non-self-consistent bands) on 8 vCPUs (Intel Xeon).", "Together these used 13 vCPU-hours."]}}